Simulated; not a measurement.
{"formula": "MgCd2ZnTe4", "space_group": "I-4", "property": "piezoelectric response", "method": {"name": "r²SCAN+rVV10, from the Berry phases and stresses of strained cells, the Born charges and the vibrations at Γ, at 0 K, with the response to a field in r²SCAN", "program": "dft", "known_error": "In our tests of r²SCAN on three crystals like wurtzite, d₃₃ was 2 to 20% from the measured one, and a soft crystal's coefficients, or those whose electrons' and atoms' parts largely cancel, can be much further off."}, "notes": ["The coefficients are the independent ones of one domain, in Voigt's notation, with x along a and y in the plane of a and b. e is for a held strain, and d for a free crystal.", "The values leave out spin–orbit coupling.", "The remaining notes are on the crystal's structure and ground state.", "The gap in r²SCAN+rVV10 is typically 20 to 30% too narrow, by our tests.", "With spin–orbit coupling a gap in r²SCAN+rVV10 is usually too narrow, so it needn't be nearer the real one than the gap without."], "caution": "Some of these results are doubtful; see the notes after them.", "structure": {"cell": {"a": 6.389, "c": 12.758}, "sites": [["Mg", "2a", 0, 0, 0], ["Cd", "2b", 0, 0, 0.5], ["Cd", "2c", 0, 0.5, 0.25], ["Zn", "2d", 0, 0.5, 0.75], ["Te", "8g", 0.2346, 0.2595, 0.871]], "relaxed_in": "r²SCAN+rVV10", "starting_structure": "a calculated one from the Open Quantum Materials Database"}, "values": {"largest_longitudinal_e_C_per_m2": 0.1, "largest_longitudinal_d_pC_per_N": 2.2, "largest_shear_d_pC_per_N": 4.1, "size_of_hydrostatic_d_pC_per_N": 0.0, "largest_longitudinal_g_mV_m_per_N": 26.2, "largest_thickness_coupling_k2_percent": 0.1, "largest_shear_thickness_coupling_k2_percent": 0.4, "largest_clamped_film_e31f_C_per_m2": 0.09, "largest_harvesting_figure_GPa": 0.1, "e_C_per_m2": {"e14": -0.09, "e15": 0.01, "e31": 0.0, "e36": -0.07}, "d_pC_per_N": {"d14": -4.1, "d15": 0.5, "d31": 0.2, "d36": -3.3}, "elastic_constants_GPa": {"C11": 56.2, "C12": 37.4, "C13": 37.5, "C33": 56.6, "C44": 21.4, "C66": 21.9, "C16": -0.1}}, "ground_state": {"method": "r²SCAN+rVV10", "program": "dft", "energy_above_hull_meV_per_atom": 8, "magnetic_order": "none"}, "notes_on_the_results": {"notes": ["The longitudinal e is largest in size along (x, y, z) = (0.55, 0.61, 0.58), at −0.10 C/m². Of that, +0.65 comes from the electrons with the atoms held, and −0.75 from the atoms' shifts.", "A plate's most nearly longitudinal thickness vibration has a coupling k² of up to 0.1%, with the plate's normal along (x, y, z) = (0.54, 0.61, 0.58). Along it, the static permittivity with the cell held is 9.6, and the stiffness against stretching is 72 GPa. A shear thickness vibration's k² is up to 0.4%, with the normal along (x, y, z) = (0.66, 0.75, 0.00). Its motion is along (x, y, z) = (0.00, 0.00, 1.00), with an e of 0.09 C/m² in size and a stiffness at zero field of 21.4 GPa. The static permittivity along that normal is 9.6.", "In a film that its substrate holds in the plane, the transverse coefficient e₃₁,f, which is the charge on its faces for a stretch in the plane, is up to 0.09 C/m² in size, with the film's normal along (x, y, z) = (0.58, 0.58, 0.57). With that normal, e₃₁,f is +0.09 C/m² for a stretch along (x, y, z) = (−0.13, −0.62, 0.77), against +0.08 for one across that. Of the +0.09, −0.59 comes from the electrons with the atoms held, and +0.68 from the atoms' shifts. The harvesting figure e₃₁,f²/ε is up to 0.1 GPa, with the normal along (x, y, z) = (0.56, 0.59, 0.57), where the film's relative permittivity is 9.6.", "In size, the largest longitudinal d is 2.2 pC/N, along (x, y, z) = (0.54, 0.61, 0.58). The largest voltage coefficient g of a plate with electrodes on its faces, which is d over the free crystal's permittivity, both along its normal, is 26.2 mV m/N, along (x, y, z) = (0.54, 0.61, 0.58). The largest shear coefficient of any cut is 4.1 pC/N in size, with the field along (x, y, z) = (0.66, 0.75, 0.00), and the shear in a plane that contains the field. The crystal isn't polar, so an equal pressure on all sides gives no polarisation.", "The electrons' and the atoms' parts largely cancel, so e and the figures that follow from it are rough."]}, "run_times": {"this_property": ["r²SCAN+rVV10 finite-difference Γ-point phonons with their ground state (8 atoms, 75 k-points): 3.8 min on 16 vCPUs (AMD EPYC).", "r²SCAN DFPT permittivity and Born charges with their ground state, 2 runs (8 atoms): 2.2 min (75 k-points, 144-point k-mesh for the field's response in a reduced basis) and 11 min (245 k-points, 768-point k-mesh for the field's response in a reduced basis) on 16 vCPUs.", "r²SCAN+rVV10 single point with Berry-phase polarisation (8 atoms, 6×6×6 k-mesh): 55 s on 4 vCPUs (AMD EPYC).", "r²SCAN+rVV10 single point with Berry-phase polarisation, 4 runs (8 atoms, 6×6×6 k-mesh): 50 to 75 s each on 16 vCPUs (AMD EPYC), summing to 4.1 min.", "Together these used 5.7 vCPU-hours."]}}